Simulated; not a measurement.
{"formula": "CuCd3Cl8", "space_group": "C2/m", "property": "band gap", "method": {"name": "HSE06, without phonons or spin–orbit coupling", "program": "dft", "known_error": "In our tests on 44 magnetic insulators of 3d metals, HSE06 missed the measured gap, mostly an edge of absorption, by 0.7 eV on average, and was usually too wide."}, "notes": ["Whether the gap is direct is judged in the zone of the magnetic cell, which is twice as large as the crystal's primitive cell and folds its bands.", "The remaining notes are on the crystal's structure and ground state.", "r²SCAN+rVV10 can choose the wrong magnetic order, or give one to a crystal that really has none."], "structure": {"cell": {"a": 12.898, "b": 7.594, "c": 7.318, "beta": 127.57}, "sites": [["Cu", "2a", 0, 0, 0], ["Cd", "2b", 0, 0.5, 0], ["Cd", "4e", 0.25, 0.25, 0], ["Cl", "4i", 0.2235, 0, 0.2318], ["Cl", "4i", 0.2446, 0, 0.7504], ["Cl", "8j", -0.0027, 0.2444, 0.7551]], "relaxed_in": "r²SCAN+rVV10", "starting_structure": "a calculated one from the Alexandria database"}, "values": {"band_gap_eV": 2.45, "gap_type": "direct", "least_direct_gap_eV": 2.45, "sizes_of_the_largest_moments_within_atomic_spheres_μB": {"Cu": 0.7}}, "ground_state": {"method": "r²SCAN+rVV10", "program": "dft", "energy_above_hull_meV_per_atom": 30, "band_gap_eV": 0.53, "magnetic_order": "antiferromagnetic"}, "run_times": {"this_property": ["HSE06 single point with band energies (24 atoms, 18 k-points, bands at 6 k-points, spin-polarised): 45 s on 32 vCPUs (Intel Xeon)."]}}